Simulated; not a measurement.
{"formula": "CaB4O7", "space_group": "Pmn2_1", "property": "surface energy and band edges", "of": {"face": "(1 0 0)", "termination": "half a plane of CaO, with B at 1.28 Å beneath it as cut"}, "method": {"name": "r²SCAN on a slab, with HSE06 for the band edges that are marked so", "program": "dft", "known_error": "In our tests on ten faces, ionisation energies were on average 0.4 eV off in HSE06 and 0.8 in r²SCAN, and up to 1.1 and 1.7 too low (MgO), and seven faces' affinities 0.3 and 0.4 eV off on average, and up to 0.9 and 1.2; the surface energy is untested."}, "notes": ["The cut parts groups that share a corner in the crystal, and leaves the bridging O on only one of them. Such a face may bond again in a way that wasn't found, and lie much lower.", "The band edges are the crystal's own, and leave out the face's states in the gap.", "The cut leaves half of one plane on each side, and a face that ends in a whole plane can have very different values.", "The slab is bare and stoichiometric. A learned potential (PET-OMat) chose its cut and starting positions, from which r²SCAN relaxed it, with its middle held. A reconstruction may have been missed.", "The remaining notes are on the crystal's structure and ground state.", "A real form can lie above another if it is made at high pressure or temperature. DFT can also misrank two forms, as r²SCAN puts rutile above anatase, and hcp Co above bcc.", "The gap in r²SCAN is typically 20 to 30% too narrow, by our tests."], "caution": "Some of these results are doubtful; see the notes after them.", "structure": {"cell": {"a": 10.583, "b": 4.367, "c": 4.192}, "sites": [["Ca", "2a", 0, 0.1955, 0], ["B", "4b", 0.1206, 0.6731, 0.4933], ["B", "4b", 0.2493, 0.8218, 0.0164], ["O", "2a", 0, 0.7831, 0.6033], ["O", "4b", 0.1336, 0.7229, 0.1529], ["O", "4b", 0.1378, 0.3522, 0.5704], ["O", "4b", 0.2251, 0.8629, 0.6571]], "relaxed_in": "r²SCAN", "starting_structure": "a calculated one from the Materials Project", "slab": {"atoms": 96, "thickness_A": 21.2, "surface_cell": {"a": 4.19, "b": 8.73, "gamma": 90.0}}}, "values": {"surface_energy_J_per_m2": 1.43, "ionisation_energy_eV": 5.6, "electron_affinity_eV": -1.51, "ionisation_energy_hse06_eV": 6.43, "electron_affinity_hse06_eV": -2.16, "gap_at_face_eV": 4.82, "empty_surface_states_below_conduction_bottom_eV": 2.29, "tensile_surface_stress_averaged_over_directions_N_per_m": -1.5, "outer_atoms_move_out_from_slab_middle_A": {"O": 0.16, "Ca": -0.18}}, "ground_state": {"method": "r²SCAN", "program": "dft", "energy_above_hull_meV_per_atom": 6, "magnetic_order": "none"}, "notes_on_the_results": {"notes": ["The lowest of the face's empty states lies only 0.79 eV under the vacuum level, and so may reach well outside the face.", "The gap is wider than any in our tests, so the band edges may be off by more than in those.", "The cut breaks 21.9 Ca–O (2.42 to 2.88 Å) and 5.5 B–O (1.44 Å) bonds per nm², besides 16.4 Ca–O (2.99 to 3.14 Å) contacts, for the two new faces together.", "Another cut of this face gives 1.34 J/m², as the mean of its two sides.", "The remaining notes are on the crystal's structure and ground state.", "The crystal lies 6 meV per atom above another structure of this formula, one from the Materials Project in space group P2_1/c."]}, "run_times": {"this_property": ["The learned potential PET-OMat, first guess at the structure, which DFT may not use (24 atoms): 9 s on 4 vCPUs (AMD EPYC).", "The learned potential PET-OMat, screening and relaxations of candidate slabs, 4 runs: from 2.0 min (at most 128 atoms, 1 face) to 16 min (at most 128 atoms, 13 faces) on 16 vCPUs (AMD EPYC), summing to 29 min.", "r²SCAN relaxation in a fixed cell, 8 runs (cell with vacuum): from 11 s (24 atoms, 16 k-points, 5 steps) to 54 s (120 atoms, 8 k-points, 7 steps) on 16 vCPUs (AMD EPYC), summing to 4.2 min.", "r²SCAN single point, 9 runs (cell with vacuum): from 16 s (72 atoms, 10 k-points) to 35 s (96 atoms, 15 k-points) on 16 vCPUs (AMD EPYC), summing to 3.5 min.", "r²SCAN single point, 8 runs: from 11 s (24 atoms, 60 k-points) to 35 s (72 atoms, 6 k-points, cell with vacuum) on 4 vCPUs (AMD EPYC), summing to 2.5 min.", "r²SCAN single point with band energies, 4 runs (cell with vacuum): from 43 s (48 atoms, 25 k-points, bands at 56 k-points) to 1.9 min (96 atoms, 15 k-points, bands at 35 k-points) on 16 vCPUs (AMD EPYC), summing to 5.9 min.", "r²SCAN single point with band energies, 2 runs (24 atoms, 36 k-points, bands at 1 k-point): 11 to 16 s each on 4 vCPUs (AMD EPYC).", "HSE06 single point with band energies (24 atoms, 36 k-points, bands at 2 k-points): 24 s on 16 vCPUs (AMD EPYC).", "HSE06 single point, 4 runs (cell with vacuum): from 17 s (24 atoms, 9 k-points) to 68 s (72 atoms, 6 k-points) on 16 vCPUs (AMD EPYC), summing to 3.2 min.", "Together these used 12 vCPU-hours.", "These runs were for 4 cuts of its faces together."]}}